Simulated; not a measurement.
{"material": "amorphous SiO₂/largely crystalline HfO₂ with an oxide layer of 75% Al and 25% Po", "family": "dipole layers between amorphous silica and largely crystalline hafnia", "design": {"dopant": "Po", "codopant": "Al", "share": 75}, "added_cations_1e14_per_cm2": {"Al": 5.44, "Po": 1.81}, "method": "Learned potentials made this structure. NEP89 quenched the two films, and PET-MAD relaxed them, and then, with every mass set to 25 u, melted the middle of the stack at 5000 K, held it at 3200 K for 4.5 ps, cooled it to 1400 K in 9 ps and then to 100 K, and relaxed it. r²SCAN at 500 eV (PAW, Γ point, dipole correction) then relaxed it for up to 12 steps, towards 0.12 eV/Å. Atoms tagged 0 stayed where the potentials put them, and those tagged 2 moved as one body. The undoped stacks' and crystalline oxides' values were calculated beforehand in the DFT code, with the same PAW files. A threshold shift is the vacuum step of a blank, which is the same stack with a layer of HfO₂, less this stack's.", "check_against_measurements": "This method missed its check: for six elements, differences between mean shifts were 0.32 V off, where 0.25 was allowed and predicting no change gives 0.44. That supports a large change's direction, and not its size. The other quantities are unchecked. Measured with Al alone, in other stacks: +40 mV for each 10¹⁴/cm² (Suarez-Segovia et al., IEEE Electron Device Letters), and +0.12 V for 0.56 nm of its oxide (Zheng et al., IEEE Transactions on Electron Devices, 2022). No measured shift was compared for Po.", "limits": "There is no silicon channel, gate metal or fixed charge, and the layer was put at the interface by hand. The potentials have no explicit long-range electrostatics. PET-MAD's energies favour large dipoles more than r²SCAN's do, so it probably exaggerates differences between layers. The slab's free faces can set its gap. The melt's height is fixed by an assumed volume for each oxide, which the added thickness mostly repeats.", "note": "This is one small glass. Its step scatters from glass to glass by 0.6 to 1.2 V, depending on the layer, so only the mean of many is a prediction. A state's shares are as the DFT code divides it among the atoms, and another division would give other shares.", "zero_of_the_shifts": "The blank only adds HfO₂ to HfO₂, which should shift nothing, yet its vacuum step lies 0.26 ± 0.05 V from that of the stack with no layer, for an unknown cause. So the zero of these shifts is unsure by about that much, and those from the blank were mostly more negative than the measured ones.", "threshold_shift_of_all_cells_V": {"mean": -0.368, "standard_error": 0.079, "cells": 126, "mean_from_the_stack_with_no_layer": -0.106}, "r2SCAN": {"vacuum_step_hafnia_less_silica_eV": -1.138, "slab_gap_eV": 3.483, "highest_filled_state_shares": {"O": 0.95, "Si": 0.0, "Hf": 0.04, "Al": 0.01, "Po": 0.0}, "lowest_empty_state_shares": {"O": 0.47, "Si": 0.03, "Hf": 0.03, "Al": 0.01, "Po": 0.46}, "threshold_shift_V": 0.187, "largest_force_left_eV_per_angstrom": 0.098, "dopants": {"Al": {"effective_coordination_number": 4.14, "oxygen_bond_angstrom": 1.802, "share_of_its_oxygens_on_Si": 0.33, "share_of_its_oxygens_on_Hf": 0.75}, "Po": {"effective_coordination_number": 3.97, "oxygen_bond_angstrom": 2.123, "share_of_its_oxygens_on_Si": 0.78, "share_of_its_oxygens_on_Hf": 0.33}}, "Si_O_Si_bridges": 39, "oxygens_on_one_Si": 18, "O_O_bonds": 0}, "structure_from_the_learned_potentials": {"cell_angstrom": [10.5, 10.5, 29.0], "elements": "O O O O Si O O Si O O O Si O O Si O O Si O O O O O O O O O O Si O Si O Si O O Si O Si O O O O Si O Si O O Si O O Si Si Si O O Si O O O O O Si Si O Si Si O Si Si Si O O O O O O O O O O Hf Hf Hf Hf Hf O Hf O O Hf Hf O O O O O O O O Hf O O O Hf Hf O Hf O O Hf Hf O Hf O O Hf O O O O O O Hf O O Hf Hf Hf O O Hf Hf Hf O Hf O O O O O O O O O O Al O Al Al O Al Po O O O Po O O Al O Al O O O O", "tags": "010000101011000010001100101101100111011101101010101010001111111000110110212121212221211122121222221122121221111222212111122112112111222211111221111111111111111111111", "positions_angstrom": [[1.927, 1.31, 7.778], [2.676, 9.035, 11.473], [3.949, 4.829, 6.007], [0.362, 1.265, 5.657], [1.901, 1.433, 6.145], [4.692, 8.739, 5.522], [7.084, 6.483, 12.441], [2.369, 4.428, 6.136], [6.212, 3.993, 16.24], [0.579, 6.617, 7.58], [0.41, 5.096, 9.773], [6.733, 4.974, 12.031], [9.398, 4.539, 7.358], [5.057, 4.369, 8.207], [8.849, 8.543, 6.202], [2.846, 0.21, 5.63], [1.581, 0.85, 12.443], [0.757, 1.27, 8.894], [10.086, 7.746, 5.481], [2.122, 8.178, 6.002], [9.519, 2.229, 13.824], [0.046, 8.505, 10.289], [7.41, 8.107, 5.569], [7.438, 3.297, 8.583], [5.423, 2.611, 10.119], [5.612, 6.641, 6.816], [4.526, 8.032, 9.756], [4.193, 1.038, 11.681], [5.364, 5.053, 6.776], [0.319, 6.54, 12.128], [7.453, 3.47, 17.087], [6.166, 9.104, 7.641], [8.04, 3.655, 7.106], [2.477, 4.122, 11.19], [9.241, 6.696, 9.854], [9.109, 8.249, 9.39], [9.86, 1.13, 8.09], [9.349, 3.712, 13.242], [0.677, 2.658, 9.743], [9.552, 4.748, 14.476], [2.357, 2.89, 5.583], [9.507, 0.179, 11.834], [7.47, 7.702, 13.446], [6.804, 4.389, 6.295], [0.934, 3.826, 10.788], [1.598, 4.3, 7.592], [3.663, 0.315, 14.039], [5.981, 8.136, 6.333], [6.895, 0.784, 11.39], [1.528, 5.65, 5.382], [5.466, 1.126, 10.7], [9.491, 1.085, 6.502], [6.103, 3.824, 9.339], [8.904, 10.156, 6.051], [3.611, 9.394, 7.828], [0.962, 7.053, 6.063], [5.338, 4.388, 12.702], [1.151, 0.138, 9.88], [8.065, 9.311, 10.014], [10.486, 3.823, 12.068], [6.508, 4.948, 10.423], [8.05, 10.128, 11.446], [3.227, 7.708, 10.721], [8.875, 8.168, 7.776], [4.966, 9.235, 8.72], [0.256, 5.11, 8.096], [3.914, 6.898, 12.038], [0.337, 6.809, 10.546], [3.306, 9.262, 6.229], [3.09, 1.288, 12.832], [5.267, 0.072, 9.522], [8.444, 2.309, 6.282], [2.495, 6.562, 23.556], [2.812, 8.218, 17.528], [2.491, 1.312, 23.559], [8.021, 8.098, 19.322], [5.993, 9.002, 23.615], [5.915, 0.712, 15.846], [4.24, 1.352, 21.605], [3.223, 8.329, 14.749], [9.494, 5.19, 22.085], [4.243, 2.605, 23.189], [0.744, 7.854, 23.186], [10.422, 0.44, 13.794], [7.742, 7.855, 23.186], [6.988, 2.741, 18.472], [10.317, 1.683, 16.555], [9.433, 10.453, 19.992], [7.742, 1.354, 21.604], [0.743, 2.604, 23.187], [0.578, 1.239, 19.564], [2.494, 9.002, 23.618], [3.488, 2.846, 16.323], [0.745, 4.076, 21.798], [0.739, 1.353, 21.603], [2.493, 3.753, 23.616], [9.492, 6.559, 23.557], [7.74, 6.604, 21.602], [2.439, 0.035, 19.933], [0.79, 6.426, 19.395], [5.991, 6.561, 23.556], [9.493, 3.75, 23.61], [0.637, 0.07, 17.829], [2.495, 10.44, 22.09], [10.12, 5.403, 16.267], [5.993, 1.312, 23.559], [5.993, 5.191, 22.086], [3.55, 0.308, 17.724], [0.765, 8.406, 19.166], [7.667, 6.208, 18.925], [4.086, 1.365, 19.442], [7.743, 9.327, 21.799], [5.993, 10.441, 22.089], [9.494, 8.999, 23.61], [5.994, 3.752, 23.613], [7.76, 1.184, 19.379], [4.241, 6.602, 21.6], [6.12, 7.911, 14.381], [6.48, 6.49, 17.408], [2.53, 5.326, 19.904], [9.599, 5.528, 19.877], [4.243, 4.075, 21.799], [4.243, 7.853, 23.187], [8.009, 10.449, 17.756], [3.189, 2.757, 13.508], [7.743, 2.605, 23.187], [9.407, 8.923, 18.321], [4.0, 1.032, 15.902], [4.243, 9.325, 21.8], [6.006, 5.383, 19.932], [2.522, 3.871, 17.643], [2.674, 6.941, 16.101], [9.495, 10.44, 22.087], [0.747, 9.327, 21.8], [2.493, 5.19, 22.086], [7.742, 4.077, 21.798], [5.886, 0.5, 19.851], [3.995, 5.417, 17.747], [9.629, 7.06, 17.521], [9.623, 2.136, 18.624], [1.951, 2.449, 18.9], [9.493, 1.308, 23.559], [0.742, 6.601, 21.602], [4.24, 3.283, 19.1], [7.905, 3.978, 12.521], [0.986, 9.803, 11.385], [0.887, 6.722, 15.075], [4.336, 5.047, 19.488], [0.04, 7.43, 13.619], [8.861, 7.486, 14.194], [7.614, 0.613, 16.128], [4.471, 8.71, 13.293], [1.984, 6.91, 10.097], [0.608, 3.548, 16.593], [7.497, 9.076, 12.561], [3.384, 4.758, 13.0], [1.176, 1.021, 15.29], [9.166, 0.092, 15.416], [5.352, 5.474, 16.538], [1.394, 5.702, 17.473], [2.147, 9.575, 18.347], [8.272, 2.296, 16.269], [8.504, 4.687, 17.417], [0.5, 9.069, 13.142], [4.104, 5.773, 15.27]]}, "structure_after_r2SCAN": {"cell_angstrom": [10.5, 10.5, 29.0], "elements": "O O O O Si O O Si O O O Si O O Si O O Si O O O O O O O O O O Si O Si O Si O O Si O Si O O O O Si O Si O O Si O O Si Si Si O O Si O O O O O Si Si O Si Si O Si Si Si O O O O O O O O O O Hf Hf Hf Hf Hf O Hf O O Hf Hf O O O O O O O O Hf O O O Hf Hf O Hf O O Hf Hf O Hf O O Hf O O O O O O Hf O O Hf Hf Hf O O Hf Hf Hf O Hf O O O O O O O O O O Al O Al Al O Al Po O O O Po O O Al O Al O O O O", "tags": "010000101011000010001100101101100111011101101010101010001111111000110110212121212221211122121222221122121221111222212111122112112111222211111221111111111111111111111", "positions_angstrom": [[1.927, 1.31, 7.778], [2.67, 8.989, 11.473], [3.949, 4.829, 6.007], [0.362, 1.265, 5.657], [1.901, 1.433, 6.145], [4.692, 8.739, 5.522], [7.001, 6.308, 12.6], [2.369, 4.428, 6.136], [5.827, 4.085, 15.988], [0.579, 6.617, 7.58], [0.385, 5.097, 9.765], [6.641, 4.846, 12.056], [9.398, 4.539, 7.358], [5.057, 4.369, 8.207], [8.849, 8.543, 6.202], [2.846, 0.21, 5.63], [1.404, 0.853, 12.342], [0.757, 1.27, 8.894], [10.086, 7.746, 5.481], [2.122, 8.178, 6.002], [9.588, 2.348, 13.98], [-0.001, 8.506, 10.284], [7.41, 8.107, 5.569], [7.438, 3.297, 8.583], [5.424, 2.623, 10.116], [5.612, 6.641, 6.816], [4.528, 8.044, 9.78], [3.962, 1.085, 11.492], [5.364, 5.053, 6.776], [0.286, 6.509, 12.078], [7.085, 3.59, 16.83], [6.166, 9.104, 7.641], [8.04, 3.655, 7.106], [2.413, 4.061, 11.221], [9.196, 6.703, 9.837], [9.064, 8.263, 9.389], [9.86, 1.13, 8.09], [9.255, 3.715, 13.181], [0.641, 2.656, 9.719], [9.326, 4.899, 14.261], [2.357, 2.89, 5.583], [9.224, 0.265, 11.895], [7.332, 7.642, 13.458], [6.804, 4.389, 6.295], [0.894, 3.808, 10.776], [1.598, 4.3, 7.592], [3.454, 0.183, 13.839], [5.981, 8.136, 6.333], [6.644, 0.679, 11.484], [1.528, 5.65, 5.382], [5.331, 1.135, 10.658], [9.491, 1.085, 6.502], [6.103, 3.829, 9.334], [8.904, 10.156, 6.051], [3.611, 9.394, 7.828], [0.962, 7.053, 6.063], [5.224, 4.275, 12.676], [1.117, 0.111, 9.858], [8.007, 9.333, 9.981], [10.379, 3.774, 12.006], [6.469, 4.948, 10.442], [7.852, 10.084, 11.441], [3.213, 7.654, 10.708], [8.875, 8.168, 7.776], [4.966, 9.235, 8.72], [0.256, 5.11, 8.096], [3.829, 6.815, 12.021], [0.301, 6.798, 10.5], [3.306, 9.262, 6.229], [2.931, 1.241, 12.702], [5.235, 0.112, 9.447], [8.444, 2.309, 6.282], [1.984, 6.7, 23.284], [2.408, 8.37, 17.392], [1.98, 1.45, 23.287], [7.596, 8.256, 19.058], [5.482, 9.14, 23.343], [5.451, 0.897, 15.61], [3.729, 1.49, 21.333], [3.06, 8.337, 14.707], [8.983, 5.328, 21.813], [3.732, 2.743, 22.917], [0.233, 7.992, 22.915], [10.245, 0.394, 13.703], [7.231, 7.993, 22.914], [6.609, 2.918, 18.238], [9.927, 1.886, 16.229], [8.928, 10.618, 19.713], [7.231, 1.492, 21.332], [0.232, 2.742, 22.916], [0.091, 1.363, 19.284], [1.983, 9.14, 23.346], [3.038, 3.101, 16.17], [0.234, 4.214, 21.527], [0.228, 1.491, 21.331], [1.982, 3.891, 23.344], [8.981, 6.697, 23.285], [7.229, 6.742, 21.33], [1.966, 0.176, 19.665], [0.289, 6.627, 19.162], [5.48, 6.699, 23.285], [8.982, 3.888, 23.338], [0.188, 0.205, 17.563], [1.984, 10.578, 21.818], [9.759, 5.585, 16.076], [5.482, 1.45, 23.287], [5.482, 5.329, 21.814], [3.073, 0.539, 17.447], [0.292, 8.59, 18.933], [7.223, 6.362, 18.745], [3.582, 1.567, 19.182], [7.232, 9.465, 21.527], [5.482, 10.579, 21.817], [8.983, 9.137, 23.338], [5.483, 3.89, 23.342], [7.242, 1.29, 19.1], [3.73, 6.74, 21.328], [6.015, 7.937, 14.392], [6.096, 6.6, 17.18], [2.054, 5.486, 19.637], [9.105, 5.664, 19.615], [3.732, 4.213, 21.527], [3.732, 7.991, 22.915], [7.514, 10.576, 17.473], [3.121, 2.612, 13.561], [7.232, 2.743, 22.915], [8.96, 9.099, 18.034], [3.5, 1.285, 15.608], [3.732, 9.463, 21.528], [5.527, 5.56, 19.679], [2.053, 4.024, 17.533], [2.42, 6.999, 16.067], [8.984, 10.578, 21.815], [0.236, 9.465, 21.528], [1.982, 5.328, 21.814], [7.232, 4.215, 21.526], [5.383, 0.66, 19.569], [3.562, 5.646, 17.473], [9.253, 7.221, 17.302], [9.214, 2.258, 18.25], [1.529, 2.603, 18.804], [8.982, 1.446, 23.288], [0.231, 6.739, 21.33], [3.802, 3.5, 18.852], [7.788, 3.776, 12.46], [1.017, 9.749, 11.34], [0.727, 6.762, 14.948], [3.859, 5.269, 19.253], [-0.085, 7.433, 13.51], [8.764, 7.538, 14.175], [7.17, 0.735, 15.842], [4.342, 8.679, 13.312], [1.948, 6.923, 10.042], [0.24, 3.706, 16.386], [7.339, 8.905, 12.431], [3.325, 4.713, 13.056], [1.003, 1.016, 15.199], [8.775, 0.172, 15.158], [5.013, 5.56, 16.324], [0.966, 5.852, 17.323], [1.712, 9.775, 18.077], [7.846, 2.406, 15.976], [8.129, 4.815, 17.125], [0.39, 9.066, 13.019], [3.852, 5.844, 14.995]]}, "run_times": ["melt and quench of 2 cells with the learned potential PET-MAD, 64 runs (165 atoms): 3,810 to 7,407 s each on 4 vCPUs (AMD EPYC).", "r²SCAN relaxation, 127 runs (165 atoms): 298 to 1,766 s each on 16 vCPUs (AMD EPYC, Intel Xeon).", "HSE06 single point, 4 runs (165 atoms): 636 to 881 s each on 16 vCPUs (AMD EPYC, Intel Xeon)."]}